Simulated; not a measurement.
{"property": "XPS core-level shifts at a defect", "host": "Hf₀.₅Zr₀.₅O₂ in hafnia's polar orthorhombic form, with Hf and Zr in alternate (001) planes", "formula": "HfZrO4", "space_group": "Pc", "defect": "Al on a site of Zr next to Y on a site of Zr", "symbol": "Al_Zr–Y_Zr(0)", "charge": 0, "series": ["Core-level shifts of Al in Hf₀.₅Zr₀.₅O₂ in hafnia's polar orthorhombic form, with Hf and Zr in alternate (001) planes", "Core-level shifts of Y in Hf₀.₅Zr₀.₅O₂ in hafnia's polar orthorhombic form, with Hf and Zr in alternate (001) planes", "Core-level shifts of the host's atoms around a guest on a site of Zr next to Y on a site of Zr in Hf₀.₅Zr₀.₅O₂ in hafnia's polar orthorhombic form, with Hf and Zr in alternate (001) planes"], "method": "Every value is calculated by DFT, and not measured, in the plane-wave PAW program VASP 6.6.1. The cell has 144 sites, on a lattice from r²SCAN in our DFT code, with one mean-value k-point, a cutoff of 410 eV and the PAW files Al_GW, Hf_sv_GW, O, Y_sv and Zr_sv. The start is the lowest state of this charge in an earlier search of many sites, shapes and spins, in r²SCAN and HSE06. Its relaxation is in the meta-GGA r²SCAN, as a closed shell. That state's bonds, charges and core levels are used to choose at most three atoms, within 5.5 Å of the defect. On that structure, r²SCAN, the screened hybrid HSE06 and the GGA PBEsol give each one's binding energy as the difference of two total energies (ΔSCF), without and with a whole core hole. Its electron leaves the cell, the valence electrons relax, and the atoms and the other core electrons are held. The hole has no spin, and there is no spin–orbit coupling. Such an energy holds a constant of the PAW file, so only its shift is given, from a reference in the same supercell. Our own code aligns each cell with the perfect one by its far atoms' core levels, and takes out the potential of a charged defect's images, as Kumagai and Oba's point charges (Phys. Rev. B 89, 195205) in the crystal's calculated static permittivity. Bader charges are from critic2, with the smooth valence density summed in the whole density's basins, so they can differ from all-electron ones. The warm-ups start from neutral atoms' density, which in a charged cell draws a harmless warning from VASP's mixer (BRMIX).", "definitions": "A positive shift is to a higher binding energy. It's that between two peaks of one sample, with one Fermi level, in the limit of few defects. A defect that moves the Fermi level also moves all the peaks together, which isn't counted. A charged defect's own potential is counted, with no screening by free carriers or by a nearby defect of the other sign. The initial-state part is from the Kohn–Sham core level in the ground state, and the screening part is the rest, which is negative where the electrons screen the hole better than at the reference. The final state is the one that an SCF with a closed shell reached, and there are no satellites, widths or intensities. Few atoms lie beside a dilute defect, so a shift doesn't show that its peak could be seen. A small v is a vacancy.", "lab_check": "This method missed its lab check, whose mark was a mean miss of 25%. On 36 shifts of a host's atom with one or two known bonds changed, r²SCAN's mean miss was 0.63 eV, or 56% of the measured shifts' mean size (59% in HSE06 and 52% in PBEsol). Of the 34 that were measured at 0.3 eV or more, it gave 33 the right sign and 1 almost no shift, but it gave the smaller shift of Si–H in silicon the wrong sign. All are lines of O, C, Si, Ge or As, so no metal's line was checked, and none was measured at a lone defect in a bulk crystal. They are of the same bond at a surface, at an interface or in a film, where its strain, screening and charge differ. Our shift was too large in 13 of the 14 where our defect was charged (mostly O–H), and too small in 15 of the 22 where it was neutral. On 6 shifts between two forms of a guest, mostly in heavily doped or implanted samples, r²SCAN's mean miss was 2.55 eV (89%), with every sign right. Most of that miss is from two shifts in SiO₂ between forms of opposite charge, which it made about 2.5 times too large.", "known_error": "In our tests in r²SCAN, a cell about twice as large moved 35 shifts at 16 charged defects by a mean 0.02 eV (1.5% of their mean size) and at most 0.08, and 12 shifts at 6 neutral ones by a mean 0.04 eV (6%) and at most 0.15, at a deep defect in silicon. A cutoff of 600 eV with harder PAW files for the light elements moved 20 shifts by a mean 0.01 eV (0.7%). Like atoms' core levels in the perfect cells differ by up to 0.04 eV, and mostly by under 0.01, so a shift of under 0.1 eV means little. Searching 61 defects again, with three times the random moves, found a lower state at 7 of their 183 stable charges (4%).", "notes": ["In our tests on a few gas molecules, the frozen core of this PAW file for Al put two Al 2p shifts a mean 0.15 eV (12%) off all-electron ΔSCF's in PySCF."], "lines": [{"line": "Al 2p", "atom": "Al1", "which": "the defect's own Al", "neighbours_in_r²SCAN": "6 O at 1.84 to 2.17 Å", "Bader_charge_in_r²SCAN_e": 2.51, "against": "the line of Al_Hf(-1) in the same crystal", "shift_eV": {"r²SCAN": 0.29, "HSE06": 0.3, "PBEsol": 0.26}, "agreement_between_methods": "The three methods agree on the sign. They span 0.04 eV, or 14% of their mean size.", "parts_in_r²SCAN_eV": {"initial_state": 0.2, "screening": 0.09}, "alignment_and_images_included_in_r²SCAN_eV": 0.08, "reference_sites_in_r²SCAN": [{"neighbours": "6 O at 1.89 to 2.12 Å", "Bader_charge_e": 2.52}]}, {"line": "Y 3d", "atom": "Y2", "which": "the defect's own Y", "neighbours_in_r²SCAN": "7 O at 2.19 to 2.37 Å", "Bader_charge_in_r²SCAN_e": 2.24, "against": "the line of Y_Hf(-1) in the same crystal", "shift_eV": {"r²SCAN": 0.33, "HSE06": 0.35, "PBEsol": 0.31}, "agreement_between_methods": "The three methods agree on the sign. They span 0.04 eV, or 12% of their mean size.", "parts_in_r²SCAN_eV": {"initial_state": 0.31, "screening": 0.02}, "alignment_and_images_included_in_r²SCAN_eV": 0.05, "reference_sites_in_r²SCAN": [{"neighbours": "7 O at 2.16 to 2.35 Å", "Bader_charge_e": 2.24}]}, {"line": "O 1s", "atom": "O5", "which": "the O whose bonds the defect changes most, or one of several such, which is on or near a site of its own, 1.9 Å from the nearest part of the defect", "neighbours_in_r²SCAN": "1 O at 1.50 Å, 1 Al at 1.88 Å and 1 Hf at 2.31 Å", "Bader_charge_in_r²SCAN_e": -0.79, "against": "the line of O on the same kind of site in the perfect crystal", "note": "With the hole the lowest empty level lies only 0.19 eV in r²SCAN and 0.12 eV in PBEsol above the highest filled one, at this k-point, and the far atoms feel only part of the charge that they do of a hole in the perfect crystal (61% in r²SCAN and 56% in PBEsol). So some charge may have fallen towards that hole, or another final state may lie close by, and this shift is less sure.", "shift_eV": {"r²SCAN": 2.82, "HSE06": 3.01, "PBEsol": 2.6}, "shift_from_the_mean_line_of_all_its_sites_eV": {"r²SCAN": 2.6, "HSE06": 2.77, "PBEsol": 2.38}, "agreement_between_methods": "The three methods agree on the sign. They span 0.41 eV, or 15% of their mean size.", "parts_in_r²SCAN_eV": {"initial_state": 2.56, "screening": 0.26}, "alignment_and_images_included_in_r²SCAN_eV": -0.13, "reference_sites_in_r²SCAN": [{"share": 0.25, "neighbours": "2 Hf at 2.12 to 2.24 Å and 2 Zr at 2.15 to 2.26 Å", "Bader_charge_e": -1.34, "shift_from_the_mean_eV": 0.21}, {"share": 0.25, "neighbours": "2 Hf at 2.13 to 2.25 Å and 2 Zr at 2.13 to 2.26 Å", "Bader_charge_e": -1.34, "shift_from_the_mean_eV": 0.23}, {"share": 0.25, "neighbours": "2 Hf at 2.04 to 2.13 Å and 1 Zr at 2.17 Å", "Bader_charge_e": -1.32, "shift_from_the_mean_eV": -0.22}, {"is_this_atom's": true, "share": 0.25, "neighbours": "2 Zr at 2.04 to 2.16 Å and 1 Hf at 2.13 Å", "Bader_charge_e": -1.32, "shift_from_the_mean_eV": -0.22}]}], "structure_in_r²SCAN": {"shape": "One Al lies 0.44 Å from a 7-fold site of Zr, with 6 O at 1.84 to 2.17 Å. One Y lies on a 7-fold site of Zr, with 7 O at 2.19 to 2.37 Å. Those two atoms are 3.84 Å apart. Of the host's other atoms, these have drawn together: O–O from 2.73 to 1.50 Å. Of the host's other atoms, these have drawn apart: Zr–O from 2.16 to 3.24 Å.", "largest_force_eV_per_Å": 0.03, "triplet_above_the_closed_shell_at_this_structure_and_k_point_eV": 3.28, "nearest_and_most_shifted_atoms": {"columns": "atom, x, y and z (Å from the defect's middle), Bader charge (e), and initial-state shift (eV; Al 2p, Hf 4f, O 1s, Y 3d and Zr 3d) from its own site in the perfect crystal, or for one of the defect's own atoms from its reference", "rows": ["Al1 1.219 1.480 0.136 +2.51 +0.20", "Y2 -1.218 -1.480 -0.136 +2.24 +0.31", "O3 2.663 2.240 0.980 -1.45 -0.06", "O4 0.122 2.622 1.125 -1.43 +0.07", "O5 1.480 0.039 -1.043 -0.79 +2.56", "O6 0.789 0.272 1.561 -1.42 -0.10", "O7 0.444 2.563 -1.355 -1.43 -0.25", "O8 -0.017 0.166 -1.069 -0.81 +2.41", "O9 0.228 -2.488 1.162 -1.35 -0.19", "O10 -2.971 -0.356 -0.997 -1.33 -0.08", "O11 -2.351 -2.876 -1.504 -1.36 -0.29", "O12 -1.845 -0.391 1.752 -1.33 -0.23", "O13 -2.519 -2.841 1.146 -1.35 -0.17", "O14 0.430 -2.503 -1.497 -1.34 -0.09", "O15 3.135 2.406 -1.572 -1.29 -0.56", "Hf16 1.723 3.623 2.343 +2.65 -0.02", "Zr17 4.039 3.619 -0.207 +2.67 -0.22", "Hf18 4.353 1.283 -2.755 +2.65 -0.24"]}, "references": {"Al_Hf(-1)": "One Al lies on a 7-fold site of Hf, with 6 O at 1.89 to 2.12 Å.", "Y_Hf(-1)": "One Y lies on a 7-fold site of Hf, with 7 O at 2.16 to 2.35 Å."}, "primitive_cell_Å": ["0.0000 5.0511 0.0000", "-0.0077 0.0000 5.0781", "5.2654 0.0000 -0.0080"], "supercell_matrix": [[-2, 1, -1], [1, -2, -1], [-1, -2, 1]], "nearest_image_Å": 12.5}, "run_times": ["r²SCAN relaxation in VASP, with core levels and a triplet's single point, 3 runs (144 atoms): 928 to 996 s each on 16 vCPUs (AMD EPYC).", "r²SCAN relaxation of the perfect cell in VASP, with core levels (144 atoms): 748 s on 16 vCPUs (AMD EPYC).", "r²SCAN single point in VASP, and its Bader charges in critic2, 4 runs (144 atoms): 177 to 270 s each on 16 vCPUs (AMD EPYC, Intel Xeon).", "r²SCAN single points without a core hole and with each, in VASP, from a semilocal warm-up, 4 runs (144 atoms): 366 to 2,150 s each on 16 vCPUs (AMD EPYC).", "HSE06 single point without a core hole, in VASP, from a semilocal warm-up, 4 runs (144 atoms): 1,185 to 1,790 s each on 16 vCPUs (AMD EPYC).", "HSE06 single point with a core hole, in VASP, from a semilocal warm-up, 9 runs (144 atoms): 953 to 2,337 s each on 16 vCPUs (AMD EPYC, Intel Xeon).", "PBEsol single points without a core hole and with each, in VASP, from a semilocal warm-up, 4 runs (144 atoms): 247 to 637 s each on 16 vCPUs (AMD EPYC).", "PBEsol single point without a core hole, in VASP, from a semilocal warm-up (144 atoms): 122 s on 16 vCPUs (AMD EPYC)."]}